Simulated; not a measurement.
{"formula": "AgCuSe", "space_group": "Cmcm", "property": "relaxed structure and formation energy", "method": {"name": "r²SCAN", "program": "dft", "known_error": "On compounds other than oxides and halides in our tests, it missed measured formation enthalpies by 0.06 eV per atom and volumes by 1.6% on average. Its competing phases and elements may have used any of our builds. Put on one zero, their energies agreed within 0.13 meV per atom in nine of ten, but about one magnetic run in fifty ended in another state."}, "notes": ["A learned potential took the relaxation's first steps, and DFT finished it. No distortion of lower symmetry was looked for, except any that an order of spins or orbitals brings, so the crystal may be unstable against one.", "The hull is built from a list of measured and predicted phases of these elements, in the same method. Most of those were relaxed by a learned potential and then loosely by DFT, which in a few left the potential's cell as it was.", "In our tests the cohesive energies of 22 transition metals missed by 0.4 eV per atom on average, and a compound carries its elements' errors in proportion.", "The formation energy is relative to fcc Ag, fcc Cu and trigonal Se.", "r²SCAN puts Cu's and Ag's filled d levels too high, so such a compound's gap is typically 0.6 to 1.1 eV too narrow, and can close."], "caution": "Some of these results are doubtful; see the notes after them.", "structure": {"cell": {"a": 4.073, "b": 7.248, "c": 8.142}, "sites": [["Ag", "4a", 0, 0, 0], ["Cu", "4c", 0, 0.455, 0.25], ["Se", "4c", 0, 0.7855, 0.25]], "relaxed_in": "r²SCAN", "before_relaxation": {"source": "a calculated one from the Open Quantum Materials Database", "space_group": "Cmcm", "cell": {"a": 4.148, "b": 7.226, "c": 8.202}, "sites": [["Ag", "4a", 0, 0, 0], ["Cu", "4c", 0, 0.4459, 0.25], ["Se", "4c", 0, 0.7828, 0.25]]}}, "values": {"formation_energy_eV_per_atom": -0.108, "energy_above_hull_meV_per_atom": 42, "cohesive_energy_eV_per_atom": 3.21, "band_gap_eV": 0.14, "gap_is_direct": false, "least_direct_gap_eV": 0.17, "density_g_per_cm3": 6.92, "volume_Å3_per_atom": 20.03, "magnetic_order": "none", "dimensions_of_bonding": 3, "is_polar": false, "nearest_neighbours_Å": {"Cu–Se": 2.38, "Ag–Se": 2.56}, "neighbours": {"Ag": "6 Se (2 at 2.56 and 4 at 3.55 Å, the nearest two 180° apart) and 4 Cu at 2.90 Å", "Cu": "3 Se (2 at 2.38 and 1 at 2.40 Å) and 4 Ag at 2.90 Å [CuSe₃ trigonal plane]", "Se": "3 Cu (2 at 2.38 and 1 at 2.40 Å) and 6 Ag (2 at 2.56 and 4 at 3.55 Å)"}, "lowest_mixture_of_other_formulas": [{"formula": "Cu3Se2", "space_group": "P-42_1m", "share_of_atoms": 0.556, "formation_energy_eV_per_atom": -0.191, "structure_is_from": "the Materials Project"}, {"formula": "Ag2Se", "space_group": "P2_12_12_1", "share_of_atoms": 0.333, "formation_energy_eV_per_atom": -0.132, "structure_is_from": "the Materials Project"}, {"formula": "Ag", "share_of_atoms": 0.111}], "energy_above_that_mixture_meV_per_atom": 42}, "measured": ["Measured on CuAgSe (eucairite): density 7.887 g/cm³ (X-ray density).", "Measured on CuAgSe (eucairite): density 7.7 g/cm³.", "Measured on AgCuSe (eucairite): density 7.91 g/cm³ (X-ray density from cell).", "Measured on CuAgSe (Pmmn): volume 17.57 Å³/atom (diffraction)."], "notes_on_the_results": {"notes": ["With a gap as narrow as this crystal's, r²SCAN can put the wrong valley lowest, as it does in Ge.", "Through its 6 Se, Ag shares faces with 2 Ag, edges with 6 Ag and 6 Cu, and corners with 12 Ag (Ag–Se–Ag 109 to 144°) and 6 Cu. Through its 3 Se, Cu shares edges with 6 Ag, and corners with 6 Ag and 6 Cu (Cu–Se–Cu 118 to 121°).", "Another structure of this formula, one from Alexandria in space group C2/m, lies 34 meV per atom below the crystal. That structure has a formation energy of −0.142 eV per atom and 20.0 Å³ per atom, and is listed with 6 atoms in its primitive cell. On its own mesh of k-points, that structure's gap is zero in r²SCAN.", "No moments survive from a start with parallel spins.", "The band gap is indirect, from Γ to a point near k = (0, 0.09, 0). At their nearest, the two edges' k-points lie 0.08 Å⁻¹ apart. The least direct gap lies at a point near k = (0, 0.08, 0). Here k is in the reciprocal axes of the conventional cell."]}, "run_times": {"relaxation_and_ground_state": ["The learned potential PET-MAD, first guess at the structure, which DFT may not use (6 atoms): 14 s on 4 vCPUs (AMD EPYC).", "r²SCAN single point, 5 runs (6 atoms): from 6 s (108 k-points, light settings) to 15 s (405 k-points) on 4 vCPUs (AMD EPYC), summing to 49 s.", "r²SCAN relaxation (6 atoms, 144 k-points, 6 steps): 14 s on 4 vCPUs (AMD EPYC).", "r²SCAN single point with band energies, 5 runs (6 atoms, 240 k-points): from 10 s (bands at 4 k-points) to 16 s (bands at 177 k-points) on 4 vCPUs (AMD EPYC), summing to 57 s.", "Together these used 8.9 vCPU-minutes."]}}